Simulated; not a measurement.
{"film": "amorphous InGaZnO₄", "defect": "one N in place of an O", "series": "N atoms in place of O in amorphous InGaZnO₄, from site to site", "method": "Plane-wave PAW DFT in our DFT code, at the one k-point (¼, ¼, ¼) and at the film's own fixed lattice. r²SCAN found the structures, with the middle of a smooth cutoff at 330 eV in the searches and then at 540 eV. HSE06, DD-PBE0 and HISS are single points at those structures, at 510 eV. DD-PBE0 has 1/ε∞ = 0.276 of exact exchange, by the film's calculated ε∞, and HISS is a double range-separated hybrid. An even number of electrons was relaxed without spin, and then tested for a lower magnetic state in r²SCAN, but not in the hybrids. \"HSE06, relaxed\" is no single point, but has each structure converged again in HSE06. At each charge DFT relaxed starting structures about the site. Where a first round of those gave a form of the wanted sort, with an even number of electrons, a learned potential proposed more. The lowest form of that sort was taken, which needn't be the lowest in the cell. Where hops were searched, it then settled, step by step, into any lower minimum that it reaches with its charge kept, either over less than 0.2 eV or, if that minimum is no hop away, by a way no higher than its lowest hop. The film wasn't annealed about it. At −1 it's the ion N³⁻ at the chosen O's site, or within 2.5 Å of it. At 0 that N has one hole, and at +1 it's bonded to a neighbouring O, wherever the two then lie. A lone N with two holes, or one that is bonded to several O, wasn't searched. A single hole counts as trapped if two atoms have at least 0.45 of its spin in r²SCAN, by Hirshfeld's moments. r²SCAN tends to spread a hole, and to distort the film too little about it. It may find none where a hybrid would, and the hybrids' single points may bind one too weakly. That, or a missed form, would make the correlation energy U too low. A formation energy has the Fermi level at the same method's conduction edge, counts N from ½N₂ and O from ½O₂ at rest, and has Kumagai and Oba's correction for a charge's images. A level (q/q′) is the Fermi level at which those charges' lowest forms tie. Unless they say otherwise, levels are counted from the same method's conduction edge in the perfect cell, with its atoms at rest, so a positive one is in the band. The valence edge is that cell's highest filled level, and a level under it means that the holes would rather be in the band. Two charges' forms may lie at different places, and what is calculated from both then includes the energy of that move. The edges are from a 2×2×2 mesh through Γ. Electrons that spread over more than a quarter of the atoms are the band's, and give no value. Atoms' charges and spins, lengths and harmonic wavenumbers are r²SCAN's, the last with all but the defect's own atoms held. A free energy adds the ideal gases, those atoms' modes and an O₂'s spin states, less the chosen O's three modes for each O of the film that those atoms include or replace, and no other change in the film's vibrations or edges. To see whether the glass itself had relaxed, each of r²SCAN's forms was undone and relaxed, which can miss a gain. A form one hop away wasn't, and may include one. It's the end of a hop that was recorded, and others may end lower. In, Ga and Zn count as bonded to O, F or N within 2.65, 2.35 and 2.5 Å, and to Cl within 0.35 more. Two anions are bonded within 2.1 Å, or 2.3 with Cl. A metal's count of O leaves out an added O₂. Its bond to O is broken or made if it passes that length by 0.15 Å on both sides. Coordinates are in Å from the middle of the defect's anions, or from the O that has most of a lone hole, as are a form's distances to the chosen site and to other forms. The film's change leaves out any atom that is added or taken out, with its bonds.", "film's_making": "The film is modelled by 8 cubic, periodic and stoichiometric cells of 168 atoms, with no surface and no hydrogen of their own. A learned potential cooled each from a melt, at 10 K/ps from 1,900 to 700 K, at no pressure. r²SCAN relaxed the cells to zero pressure, though a cube keeps a shear stress of about 1 GPa, and aged them: it put a vacancy (neutral, and +2) or a proton at each O, or a hydride beside each metal atom, relaxed, undid that and relaxed again, and kept any form that was over 0.04 eV lower with no O–O or metal–metal bond. A wider search can still find lower ones. A sputtered or ALD film isn't made so, and its structure may differ.", "known_errors": "At 30 sites of ten such defects in three compositions, r²SCAN's search was repeated with up to twice the starts and other random shakes. Of their 55 forms, 51 kept their energy within 0.05 eV. The other four differed by 0.3 to 0.5 eV (20 to 35% of r²SCAN's mean gap), two each way, so a search can miss a lower form. In cells four times as large, relaxed again in r²SCAN at the lower cutoff and with no new search, 55 formation energies moved by 0.13 eV, and 39 levels by 0.12 (root mean squares; both about 9% of that gap). Those of charged added O, of two holes and of two trapped electrons moved by up to 0.5. At the same structures, 16 r²SCAN levels differed in VASP by 0.04 eV, and 47 formation energies by 0.08 (root mean squares; 3 and 6% of that gap). From each method's conduction edge, 27 two-electron levels of added O, and of N, F or Cl in an O's place, lay on average 0.60 eV higher in r²SCAN than in the RPA with G₀W₀'s edge, and 0.42 higher in HSE06 (20 and 14% of G₀W₀'s gap). DD-PBE0's and HISS's differed from the RPA's by 2 and 4% of it (root mean squares).", "lab_check": "No energy or level of this defect in an amorphous film was compared with a measurement, so those and their trends with composition are unchecked. In crystals, the enthalpies of making Zn₃N₂, GaN and InN from their metals' oxides and N₂, with O₂ given off, were compared with measured ones, at 298 K and with r²SCAN's harmonic modes. HSE06's were 8% too low (0.39 eV for each N; a root mean square), which misses our bar of 0.2 eV, DD-PBE0's 8%, r²SCAN's 6% and HISS's 3%. HSE06's changes between metals were off by 22% of the measured changes, within our bar of 50%. In crystalline ZnO, the (0/−1) level's depth under the conduction edge was compared with a measured optical threshold. HSE06's was 45% too shallow (0.95 eV), which misses our bar of 0.3 eV, r²SCAN's 72%, DD-PBE0's 30% and HISS's 27%, though a threshold can overstate a level's depth. There HSE06 puts most of the neutral form's hole on N, as is observed. The level's change between oxides is unchecked. HSE06's gap of amorphous InGaZnO₄ is 21% under measured ones, and DD-PBE0's and HISS's are 8 to 9% over.", "cell": {"atoms": "In24 Ga24 Zn24 O96", "side_Å": 12.84, "film's_density_g/cm³": 5.84}, "site": "cell 5, site 96 (InGa2Zn), an O that was chosen at random, apart from its cell's others, though its defect then led to a lower form of the cell", "that_O_in_the_perfect_film": {"its_metals_(and_how_many_O_each_has)": "Ga at 1.88 Å (4 O), Ga at 1.96 Å (5 O), Zn at 2.08 Å (5 O), In at 2.28 Å (6 O)", "Bader_charge_e": -1.31, "electron's_potential_energy_over_the_mean_at_O_eV": -0.17, "atoms_within_3.5_Å_of_it_xyz": "O 0.00 0.00 0.00; Ga -1.31 -1.30 0.38; Ga 0.11 1.77 -0.84; Zn 1.42 -0.75 -1.33; In 1.55 0.84 1.45; O 2.16 1.02 -0.56; O -0.13 -1.56 -2.31; O -1.18 -1.31 2.22; O 0.27 2.73 0.77; O -1.57 1.93 -1.54; O -2.93 -1.01 -0.40; O -0.94 -3.11 0.09; O -2.64 1.36 1.43; O 1.99 -0.90 2.51; O 0.36 1.34 3.11"}, "cell's_gap_eV": {"r²SCAN": 1.49, "HSE06": 2.64, "DD-PBE0": 3.6, "HISS": 3.56, "HSE06, relaxed": 2.69}, "calculated_static_permittivity_in_the_correction": 13.1, "charges": [{"charge": "+1", "starting_structures": "34, of which 1 shared their charge with a band, or had no bond to hold it", "it_is": "N bonded to an O", "bonds": ["O–N at 1.519 Å"], "its_anions": [{"atom": "O", "its_metals_(and_how_many_O_each_has)": "In at 2.12 Å (6 O), In at 2.16 Å (6 O)", "Bader_charge_e": -0.88}, {"atom": "N", "its_metals_(and_how_many_O_each_has)": "Ga at 1.95 Å (3 O), Ga at 1.96 Å (4 O), In at 2.27 Å (5 O)", "Bader_charge_e": -0.92}], "from_the_chosen_site_Å": 1.45, "film's_change": {"furthest_move": "Ga by 1.19 Å", "move_over_0.5_Å": "3 Ga, 7 O, 1 In and 1 Zn", "bonds_broken": "2 In–O, 5 Ga–O and 1 Zn–O", "bonds_made": "3 In–O, 3 Ga–O and 2 Zn–O"}, "atoms_within_3.5_Å_xyz": "O -0.59 0.31 0.36; N 0.59 -0.31 -0.36; Ga -0.32 -2.03 -0.28; Ga 1.21 1.21 -1.43; In -2.18 0.57 -1.08; In -0.18 1.96 1.63; In 2.47 0.07 0.86; O -0.15 -2.12 1.56; O 1.52 2.18 0.17; O -0.51 1.78 -1.95; O -1.96 -1.64 -1.01; O 1.40 0.65 2.56; O 3.14 0.18 -1.16", "its_own_atoms'_wavenumbers_cm⁻¹": [777, 718, 561, 456, 361, 317], "highest_filled_Kohn–Sham_level,_where_it's_over_the_valence_edge_and_lies_at_the_defect,_from_the_conduction_edge_eV": {"r²SCAN": -1.28, "HSE06": -2.25, "DD-PBE0": -3.19, "HISS": -3.14, "HSE06, relaxed": -2.21}, "formation_energy_eV": {"r²SCAN": 4.96, "HSE06": 5.17, "DD-PBE0": 5.61, "HISS": 5.83, "HSE06, relaxed": 5.19}, "of_which_the_images'_correction_in_r²SCAN_eV": 0.1, "to_add_for_a_free_energy_eV": {"against": "1 bar of N₂ and 0.2 bar of O₂"}}, {"charge": "0", "starting_structures": "10, of which 2 shared their charge with a band, or had no bond to hold it", "its_anions": [{"atom": "N", "its_metals_(and_how_many_O_each_has)": "Ga at 1.91 Å (3 O), Ga at 1.95 Å (3 O), Zn at 2.08 Å (4 O), In at 2.32 Å (5 O)", "Bader_charge_e": -1.26, "spin": 0.58}], "atoms_with_at_least_0.1_of_the_hole's_spin": [{"atom": "N", "its_metals_(and_how_many_O_each_has)": "Ga at 1.91 Å (3 O), Ga at 1.95 Å (3 O), Zn at 2.08 Å (4 O), In at 2.32 Å (5 O)", "Bader_charge_e": -1.26, "spin": 0.58, "is_the_defect's_own_atom": true}, {"atom": "O", "its_metals_(and_how_many_O_each_has)": "Ga at 1.86 Å (4 O), Ga at 1.87 Å (4 O), Zn at 2.00 Å (4 O)", "Bader_charge_e": -1.27, "spin": 0.11, "from_the_first_Å": 2.69, "is_the_defect's_own_atom": false}], "from_the_chosen_site_Å": 0.06, "film's_change": {"furthest_move": "O by 0.18 Å"}, "atoms_within_3.5_Å_xyz": "N 0.00 0.00 0.00; Ga -1.33 -1.31 0.43; Ga 0.00 1.78 -0.80; Zn 1.48 -0.73 -1.26; In 1.61 0.83 1.45; O 2.31 0.94 -0.52; O -0.08 -1.54 -2.20; O 0.29 2.73 0.81; O -1.17 -1.31 2.27; O -1.66 2.08 -1.48; O -2.97 -1.02 -0.32; O -2.60 1.36 1.46; O -0.97 -3.14 0.15; O 2.05 -0.89 2.57; O 0.41 1.35 3.13", "formation_energy_eV": {"r²SCAN": 4.72, "HSE06": 4.87, "DD-PBE0": 4.9, "HISS": 5.02, "HSE06, relaxed": 4.86}}, {"charge": "−1", "starting_structures": "25", "it_is": "a nitride ion", "its_anions": [{"atom": "N", "its_metals_(and_how_many_O_each_has)": "Ga at 1.88 Å (3 O), Ga at 1.90 Å (3 O), Zn at 1.96 Å (4 O), In at 2.22 Å (5 O)", "Bader_charge_e": -1.58}], "from_the_chosen_site_Å": 0.07, "film's_change": {"furthest_move": "O by 0.44 Å", "bonds_broken": "1 In–O"}, "atoms_within_3.5_Å_xyz": "N 0.00 0.00 0.00; Ga -1.32 -1.27 0.41; Ga -0.01 1.74 -0.77; Zn 1.33 -0.81 -1.18; In 1.52 0.78 1.42; O 2.26 1.05 -0.55; O -0.15 -1.68 -2.33; O -1.22 -1.35 2.27; O 0.22 2.79 0.82; O -1.71 2.27 -1.33; O -3.00 -0.97 -0.29; O -1.10 -3.16 0.13; O 2.05 -0.88 2.60; O -2.72 1.43 1.52; O 0.37 1.34 3.14", "its_own_atoms'_wavenumbers_cm⁻¹": [782, 534, 465], "highest_filled_Kohn–Sham_level,_where_it's_over_the_valence_edge_and_lies_at_the_defect,_from_the_conduction_edge_eV": {"r²SCAN": -0.74, "HSE06": -1.73, "DD-PBE0": -2.65, "HISS": -2.52, "HSE06, relaxed": -1.78}, "formation_energy_eV": {"r²SCAN": 4.01, "HSE06": 3.75, "DD-PBE0": 3.36, "HISS": 3.52, "HSE06, relaxed": 3.72}, "of_which_the_images'_correction_in_r²SCAN_eV": 0.1, "to_add_for_a_free_energy_eV": {"against": "1 bar of N₂ and 0.2 bar of O₂"}}], "between_the_charges'_forms_in_r²SCAN_Å": {"+1 and 0": 1.5, "+1 and −1": 1.5, "0 and −1": 0.1}, "levels_from_the_conduction_edge_eV": {"(+1/−1)": {"r²SCAN": -0.48, "HSE06": -0.71, "DD-PBE0": -1.12, "HISS": -1.16, "HSE06, relaxed": -0.73}, "(+1/0)": {"r²SCAN": -0.24, "HSE06": -0.29, "DD-PBE0": -0.71, "HISS": -0.81, "HSE06, relaxed": -0.33}, "(0/−1)": {"r²SCAN": -0.71, "HSE06": -1.13, "DD-PBE0": -1.54, "HISS": -1.5, "HSE06, relaxed": -1.13}}, "those_levels_over_the_valence_edge_eV": {"(+1/−1)": {"r²SCAN": 1.01, "HSE06": 1.94, "DD-PBE0": 2.47, "HISS": 2.41, "HSE06, relaxed": 1.96}, "(+1/0)": {"r²SCAN": 1.25, "HSE06": 2.35, "DD-PBE0": 2.88, "HISS": 2.75, "HSE06, relaxed": 2.35}, "(0/−1)": {"r²SCAN": 0.78, "HSE06": 1.52, "DD-PBE0": 2.06, "HISS": 2.06, "HSE06, relaxed": 1.56}}, "correlation_energy_U,_the_second_electron's_level_less_the_first's_eV": {"r²SCAN": -0.47, "HSE06": -0.83, "DD-PBE0": -0.82, "HISS": -0.68, "HSE06, relaxed": -0.8}, "stablest_of_these_charges_at_the_conduction_edge,_before_any_hop": {"r²SCAN": "−1", "HSE06": "−1", "DD-PBE0": "−1", "HISS": "−1", "HSE06, relaxed": "−1"}, "those_methods_agree_on_it": true, "notes": ["Adding this defect and undoing it lowered the cell by 0.30 eV in r²SCAN, so the search began again from the lower cell, in which the chosen O may have moved, and all values are counted from that.", "At charge +1, a lower form was kept from the search before that. Its film's change may include the difference between the two cells.", "At charge +1, the film doesn't go back once the defect is undone, but in r²SCAN stays 0.34 eV over where it began."], "note_on_the_runs": "A run of rough relaxations has up to four, with the time of all and the steps of the longest.", "run_times": ["rough r²SCAN relaxations of a search, in our DFT code, 67 runs (168 atoms): 52 to 2,568 s each on 4 vCPUs (AMD EPYC, Intel Xeon).", "relaxations with a learned potential, and not DFT, 4 runs (168 atoms): 5 to 8 s each on one shared H100.", "r²SCAN relaxation and single point, in our DFT code, 6 runs (168 atoms): 278 to 1,045 s each on 8 vCPUs (AMD EPYC, AMD EPYC 9755, Intel Xeon).", "single points in HSE06, DD-PBE0, HISS, with the search for lower states, in our DFT code, 4 runs (168 atoms): 39 to 132 s each on one H100.", "HSE06 relaxation and single point, in our DFT code, 4 runs (168 atoms): 21 to 68 s each on one H100.", "r²SCAN force constants by finite differences, in our DFT code, 3 runs (168 atoms): 399 to 780 s each on 8 vCPUs (AMD EPYC 9755, Intel Xeon).", "the molecule N₂ in each method, with its modes, in our DFT code (2 atoms): 578 s on 8 vCPUs (Intel Xeon).", "the molecule O₂ in each method, in our DFT code (2 atoms): 231 s on 8 vCPUs (AMD EPYC).", "single points in r²SCAN, HSE06, DD-PBE0, HISS, with the search for lower states, in our DFT code (168 atoms): 162 s on one H100.", "single points in HSE06, with the search for lower states, in our DFT code (168 atoms): 37 s on one H100.", "r²SCAN relaxation and single point, in our DFT code (168 atoms): 12 s on one H200."]}